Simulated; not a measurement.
{"formula": "ScCo2", "space_group": "Fd-3m", "property": "relaxed structure and ground state", "method": {"name": "BLYP", "program": "dft", "in_general": "The crystal is relaxed with density functional theory in a plane-wave PAW code, using BLYP, a GGA functional, with spin. DFT starts from a learned potential's guess (PET-MAD or PET-OMat) where that lies near the starting structure, and from the starting structure too where the guess goes far. A few collinear magnetic orders are tried wherever a moment survives, and the relaxation keeps the starting symmetry unless such an order lowers it. All this is at 0 K, for perfectly ordered crystals, without zero-point energy, spin–orbit coupling, a Hubbard U or long-range dispersion forces."}, "structure": {"origin_choice": 2, "cell": {"a": 6.968}, "sites": [["Sc", "8a", 0.125, 0.125, 0.125], ["Co", "16d", 0.5, 0.5, 0.5]], "relaxed_in": "BLYP", "starting_structure": "a measured one from the Crystallography Open Database", "before_relaxation": {"space_group": "Fd-3m", "origin_choice": 2, "cell": {"a": 6.89}, "sites": [["Sc", "8a", 0.125, 0.125, 0.125], ["Co", "16d", 0.5, 0.5, 0.5]]}}, "values": {"volume_Å3_per_atom": 14.1, "density_g_per_cm3": 6.39, "formation_energy_eV_per_atom": -0.404, "band_gap_eV": 0.0, "magnetic_order": "ferromagnetic", "net_spin_moment_μB_per_formula_unit": 1.72, "largest_atomic_spin_moment_μB": 1.07}, "measured": ["Measured at an unlisted temperature: a = 6.890 Å (Voprosy Teorii i Primeneniya Redkozem Metal., Akad. Nauk SSSR 1983, 153, 1964; COD 1524430). The relaxed volume is 3.4% larger."], "notes_on_the_results": {"notes": ["Relaxed ScCo₂: space group Fd-3m, 6 atoms in the primitive cell, 14.10 Å³ per atom, 6.39 g/cm³", "Neighbours: Sc has 12 Co at 2.89 Å and 4 Sc at 3.02 Å. Co has 6 Co at 2.46 Å and 6 Sc at 2.89 Å [icosahedron].", "Formation energy: −0.404 eV per atom, from hcp Sc (space group P6_3/mmc) and ferromagnetic hcp Co (space group P6_3/mmc).", "Magnetism: ferromagnetic, with a net moment of 1.72 μB per formula unit (μ₀M = 0.474 T). The moments within atomic spheres, whose radii are about 0.4 of each atom's shortest bond and so grow with it, are Sc −0.22, Co 1.07 μB.", "This is the lowest state found from six collinear starts. On the structure relaxed from parallel spins, rougher runs with fewer k-points give the states these energies in meV per Co, by the share of Co–Co pairs that are opposed: parallel, 0; none at 2.46 Å and half at 4.27 Å (0.8 μB on only 3/4 of the Co), +15.6; no moments, +23; 1/3 at 2.46 Å and 2/3 at 4.27 Å (0.4 μB on Co), +23. With each relaxed and with the full k-points, the best other state lies 11.9 meV per Co higher.", "Band gap (BLYP): none, so it is a metal. The density of states at the Fermi level, averaged over about 0.1 eV, is 0.97 per eV per atom. Its spin polarisation is 44%, in favour of the minority spin."]}, "run_times": {"this_calculation": ["BLYP single point, 11 runs: from 3 s (6 atoms, 7×7×7 k-mesh, light settings) to 25 s (12 atoms, 256 k-points, spin-polarised, light settings) on 4 vCPUs, summing to 2.0 min.", "BLYP relaxation (6 atoms, 8×8×8 k-mesh, spin-polarised, 6 steps): 10 s on 4 vCPUs (Intel Xeon).", "BLYP relaxation (12 atoms, 256 k-points, spin-polarised, 6 steps): 13 s on 16 vCPUs (Intel Xeon).", "BLYP single point with band energies (6 atoms, 1,024 k-points, bands at 96 k-points, spin-polarised): 8 s on 4 vCPUs (AMD EPYC).", "Together these used 13 vCPU-minutes."]}}